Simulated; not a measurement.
{"formula": "Li2AgRuCl8", "space_group": "P2/m", "property": "refractive index and optical absorption", "method": {"name": "r²SCAN by independent particles, moved to HSE06's gap, without excitons, local fields, phonons or spin–orbit coupling", "program": "dft", "known_error": "We have no test on magnets, and in our tests on 54 other crystals with direct gaps over 1.2 eV, it missed the refractive index measured below the gap by 3% on average."}, "notes": ["The onsets share the error of HSE06's gap. In our one test on a magnet of a 4d or 5d metal HSE06's gap was about 2 eV wider than the measured one, and in 44 magnetic insulators of 3d metals it missed by 0.7 eV on average.", "The remaining notes are on the crystal's structure and ground state.", "r²SCAN can choose the wrong magnetic order, or give one to a crystal that really has none."], "caution": "Some of these results are doubtful; see the notes after them.", "structure": {"cell": {"a": 5.713, "b": 7.755, "c": 5.97, "beta": 94.48}, "sites": [["Li", "2i", 0, 0.2412, 0], ["Ag", "1g", 0.5, 0, 0.5], ["Ru", "1h", 0.5, 0.5, 0.5], ["Cl", "2m", 0.2121, 0, 0.1783], ["Cl", "2n", 0.2385, 0.5, 0.1819], ["Cl", "4o", 0.2834, 0.2839, 0.6591]], "relaxed_in": "r²SCAN", "starting_structure": "a calculated one from the Alexandria database"}, "values": {"refractive_index_at_long_wavelengths": 2.76, "electronic_permittivity": 7.85, "refractive_index_at_589_nm": 1.2, "refractive_index_at_589_nm_by_polarisation": {"at 44° from c": 0.18, "along b": 0.98, "at 40° from a": 2.45}, "birefringence_at_long_wavelengths": 1.159, "birefringence_at_589_nm": 2.27, "abbe_number": null, "onset_of_direct_absorption_at_1_per_μm_eV": 1.37, "onset_above_band_gap_eV": 0.2, "onset_of_direct_absorption_at_10_per_μm_eV": 1.49, "direct_absorption_at_589_nm_per_μm": 21, "efficiency_of_an_ideal_solar_cell_0.5_μm_thick_by_direct_absorption_percent": 27.5}, "ground_state": {"method": "r²SCAN", "program": "dft", "energy_above_hull_meV_per_atom": 29, "magnetic_order": "antiferromagnetic"}, "notes_on_the_results": {"notes": ["Every transition is moved up by 1.05 eV, which makes the least direct gap 1.33 eV, as in HSE06. The band gap in HSE06 is 1.17 eV, and without phonons nothing is absorbed between the two.", "The transition across r²SCAN's least direct gap is forbidden or nearly so: its Kane energy 2|p|²/m is under 0.01 eV. No transition at that point up to 3.0 eV higher has a mean Kane energy of 1 eV.", "The polarisations' onsets lie close together: their spread, from where one reaches 1 per μm to where all do, is 0.05 eV.", "Up to 8 eV, the mean ε₂, smoothed by 0.1 eV, has peaks of 25 at 1.6 eV, 3.9 at 2.9 eV, 2.6 at 4.9 eV and 2.6 at 5.9 eV.", "Light of 589 nm lies above the direct gap, so the index there is the real part of a complex one, which we haven't tested and which can change fast with the wavelength. The mean index rises by 0.9323 from 656 to 486 nm, for an Abbe number of 0.2, which doesn't count, since the crystal absorbs at or near those wavelengths.", "The mean indices, the absorption, its onsets and the efficiency are from n and k averaged over the three principal polarisations, whose permittivities are the eigenvalues of the complex tensor. The electronic permittivity is the mean of those eigenvalues in the static limit, and so needn't be the mean index squared. At 589 nm the three polarisations have indices of 0.18, 0.98 and 2.45, and coefficients 4πk/λ of 36, 24 and 3.2 per μm. Where the polarisations differ much, a real film or powder can be far from their mean, depending on its grains' size and orientation. For the first polarisation, ε₁ is negative, and a flat face would reflect 83% of the light, so the coefficient says how fast light dies away inside the crystal, and not how much of a beam is absorbed. Strong transitions at lower photon energies push at least one polarisation's ε₁ near or below zero there. Local fields and those transitions' lifetimes would move and weaken that resonance, so the values at this wavelength are only rough.", "Sunlight (AM1.5G) offers 41.2 mA/cm² above the band gap of 1.17 eV, of which a film 500 nm thick on a mirror, with no reflection at its front, absorbs 34.1 by direct transitions. With only the radiative loss of a perfect absorber with that gap, a film's efficiency would be 27.5%. That is as uncertain as the absorption near the edge.", "The shift exceeds the gap that it corrects, so the strength of the absorption near the edge is uncertain. Where that absorption is strong, the index is uncertain too, even at long wavelengths. In a magnet one shift for all transitions is crude, and those within an ion's own shell, which colour many such crystals, are missing.", "The remaining notes are on the crystal's structure and ground state.", "The crystal's relaxation began in space group P-1 with 12 atoms in the primitive cell, and ended within 0.03 Å of the higher symmetry of space group P2/m.", "Without a U, the gap in r²SCAN of a compound with moments on an open d shell can be several times too narrow.", "The ground state leaves out spin–orbit coupling, which is strong on Ru, and can change or remove the moments, and with them the order and any gap."]}, "run_times": {"this_property": ["HSE06 single point with band energies (24 atoms, 18 k-points, bands at 8 k-points, spin-polarised): 64 s on 32 vCPUs (Intel Xeon).", "r²SCAN single point with independent-particle optics (24 atoms, 180 k-points, 206 bands, k·p interpolation between the k-points, spin-polarised): 4.1 min on 16 vCPUs (Intel Xeon).", "r²SCAN single point with independent-particle optics (24 atoms, 180 k-points, 1 k-point for the optics, 40 empty bands, spin-polarised): 1.8 min on 16 vCPUs (Intel Xeon).", "Together these used 2.1 vCPU-hours."]}}